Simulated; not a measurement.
{"formula": "Cs2LiAl3F12", "space_group": "R-3m", "property": "point defect", "of": {"defect": "F vacancy", "site": ["F", "18h", 0.1385, 0.8615, 0.9317]}, "method": {"name": "DD-RSH-CAM supercell at one k-point, with the atoms held where r²SCAN left them after a search in PBEsol, and corrected for its size", "program": "VASP 6.6.1, with our DFT code for the band gap and the permittivities, and pydefect 0.10.1 for the correction", "known_error": "Seven anion vacancies' levels were 0.2 eV from measured ones on average."}, "notes": ["In our tests on seven alkali halides, DD-RSH-CAM's gap was within 0.45 eV of the measured one in five, and 0.8 and 1.3 eV too wide in the two fluorides. So this gap may be too wide, and levels may lie nearer one edge or both than is given.", "The remaining notes are on the crystal's structure and ground state.", "The gap of a halide in r²SCAN is typically 25 to 35% too narrow, by our tests."], "structure": {"cell": {"a": 6.974, "c": 17.488}, "sites": [["Cs", "6c", 0, 0, 0.373], ["Li", "3a", 0, 0, 0], ["Al", "9d", 0.5, 0, 0.5], ["F", "18h", 0.1255, 0.8745, 0.1821], ["F", "18h", 0.1385, 0.8615, 0.9317]], "relaxed_in": "r²SCAN", "starting_structure": "a measured one from the Crystallography Open Database"}, "values": {"host_band_gap_eV": 14.03, "stable_charges": [1, 0, -1], "transition_levels": [{"charges": "+1/0", "above_valence_band_eV": 10.64, "below_conduction_band_eV": 3.39}, {"charges": "0/-1", "above_valence_band_eV": 11.52, "below_conduction_band_eV": 2.5}]}, "ground_state": {"method": "r²SCAN", "program": "our DFT code", "energy_above_hull_meV_per_atom": 0, "magnetic_order": "none"}, "notes_on_the_results": {"notes": ["Charges from +1 to −1 were calculated, in a supercell of 72 atoms whose images lie 9.9 Å apart. There, at one mean-value k-point, away from Γ, VASP relaxed eight defect structures with PBEsol, and then, with r²SCAN, the best at each charge that the defect held. A relaxation stops, often at its first step in the second functional, once it is predicted to gain under 4 meV more in the first or 8 meV in the second, and that gain is counted. One that runs out of steps may have up to 50 meV left. The size correction (after Kumagai and Oba) uses a static permittivity of 5.5 to 8.2 by axis. Of two sites it is on the one that is lowest at a charge of +1, by 0.58 eV in PBEsol. Its other charges were started only there, and on another site its levels may differ.", "VASP then ran DD-RSH-CAM on three of the defect's structures and on the perfect cell, with the atoms held. Those are the states that were stable in r²SCAN or might become so, and the hybrid hasn't tested any other charge. The valence-band top is the perfect cell's highest level, moved by r²SCAN's step from its k-point to the true top, and the gap of 14.0 eV is DD-RSH-CAM's by our DFT code. DD-RSH-CAM's share of exact exchange falls from 100% at short range to 48% at long range, which is the inverse of the crystal's electronic permittivity, and is half way between at 0.3 Å.", "As the Fermi level rises through the gap, the defect's charge goes from +1 to 0, then −1. (+1/0) lies 10.64 eV above the valence-band top and 3.39 eV below the conduction-band bottom. (0/−1) lies 11.52 eV above the valence-band top and 2.50 eV below the conduction-band bottom.", "Counting from the valence-band top, the study from r²SCAN's energies, in HSE06's gap of 9.6 eV, has (+1/0) at 7.41 eV; (0/−1) at 8.38 eV. That puts (+1/0) 2.20 eV and (0/−1) 1.24 eV below HSE06's conduction-band bottom.", "At a charge of +1, its nearest Al (at first 1.75 Å away) moves about 0.35 Å outwards, and its nearest Li (at first 2.06 Å away) moves about 0.25 Å outwards. At a charge of 0, with one unpaired electron and 58% of the atoms' spin on one Al, its nearest Al (at first 1.75 Å away) moves about 0.05 Å inwards, and its nearest Li (at first 2.06 Å away) moves about 0.15 Å outwards. At a charge of −1, its nearest Al (at first 1.75 Å away) moves about 0.25 Å inwards, and its nearest Li (at first 2.06 Å away) moves about 0.15 Å inwards."]}, "run_times": {"this_property": ["Our DFT code, r²SCAN DFPT permittivity and Born charges with their ground state (18 atoms, 50 k-points, further k-points of its own for the field's response): 17 s on 4 vCPUs (Intel Xeon 6975P-C).", "Our DFT code, RPA@r²SCAN dielectric matrix at one q-point with its ground state (18 atoms, 4 k-points, 1,024 empty bands, 150 eV screening cutoff): 16 s on 16 vCPUs (Intel Xeon).", "Our DFT code, DD-RSH-CAM single point (18 atoms, 3×3×3 k-mesh): 23 s on 16 vCPUs (AMD EPYC).", "Our DFT code, DD-RSH-CAM's screened stand-in single point with band energies (18 atoms, 3×3×3 k-mesh, bands at 1 k-point): 29 s on 16 vCPUs (Intel Xeon).", "Our DFT code, r²SCAN single point (18 atoms, 50 k-points): 7 s on 4 vCPUs (AMD EPYC).", "Our DFT code, HSE06 single point with band energies (18 atoms, 3×3×3 k-mesh, bands at 1 k-point): 25 s on 16 vCPUs (AMD EPYC).", "Our DFT code, r²SCAN single point with band energies (18 atoms, 108 k-points, bands at 4 k-points): 10 s on 4 vCPUs (AMD EPYC).", "Our DFT code, r²SCAN DFPT Γ-point phonons, permittivity and Born charges with their ground state (18 atoms, 50 k-points, further k-points of its own for the field's response): 27 s on 16 vCPUs (AMD EPYC).", "pydefect, finite-size charge corrections, 9 runs: 2 to 3 s each on 4 vCPUs (AMD EPYC), summing to 23 s.", "Its runs, timed or not, include those on the perfect crystal, and the semilocal search for the defect's structures."]}}